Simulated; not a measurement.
{"material": "amorphous SiO₂/largely crystalline HfO₂ with an oxide layer of 75% Lu and 25% V", "family": "dipole layers between amorphous silica and largely crystalline hafnia", "design": {"dopant": "Lu", "codopant": "V", "share": 25}, "added_cations_1e14_per_cm2": {"Lu": 5.44, "V": 1.81}, "method": "Learned potentials made this structure. NEP89 quenched the two films, and PET-MAD relaxed them, and then, with every mass set to 25 u, melted the middle of the stack at 5000 K, held it at 3200 K for 4.5 ps, cooled it to 1400 K in 9 ps and then to 100 K, and relaxed it. r²SCAN at 500 eV (PAW, Γ point, dipole correction) then relaxed it for up to 12 steps, towards 0.12 eV/Å. Atoms tagged 0 stayed where the potentials put them, and those tagged 2 moved as one body. The undoped stacks' and crystalline oxides' values were calculated beforehand in the DFT code, with the same PAW files. A threshold shift is the vacuum step of a blank, which is the same stack with a layer of HfO₂, less this stack's.", "check_against_measurements": "This method missed its check: for six elements, differences between mean shifts were 0.32 V off, where 0.25 was allowed and predicting no change gives 0.44. That supports a large change's direction, and not its size. The other quantities are unchecked. No measured shift was compared for Lu. No measured shift was compared for V.", "limits": "There is no silicon channel, gate metal or fixed charge, and the layer was put at the interface by hand. The potentials have no explicit long-range electrostatics. PET-MAD's energies favour large dipoles more than r²SCAN's do, so it probably exaggerates differences between layers. The slab's free faces can set its gap. The melt's height is fixed by an assumed volume for each oxide, which the added thickness mostly repeats.", "note": "This is one small glass. Its step scatters from glass to glass by 0.6 to 1.2 V, depending on the layer, so only the mean of many is a prediction. A state's shares are as the DFT code divides it among the atoms, and another division would give other shares.", "zero_of_the_shifts": "The blank only adds HfO₂ to HfO₂, which should shift nothing, yet its vacuum step lies 0.26 ± 0.05 V from that of the stack with no layer, for an unknown cause. So the zero of these shifts is unsure by about that much, and those from the blank were mostly more negative than the measured ones. This layer's mean shift is negative from the blank and positive from the stack with no layer, so the calculation doesn't show which way it moves a threshold.", "threshold_shift_of_all_cells_V": {"mean": -0.107, "standard_error": 0.081, "cells": 127, "mean_from_the_stack_with_no_layer": 0.166}, "r2SCAN": {"vacuum_step_hafnia_less_silica_eV": -1.664, "slab_gap_eV": 2.034, "highest_filled_state_shares": {"O": 0.95, "Si": 0.0, "Hf": 0.04, "Lu": 0.0, "V": 0.0}, "lowest_empty_state_shares": {"O": 0.23, "Si": 0.0, "Hf": 0.02, "Lu": 0.01, "V": 0.74}, "threshold_shift_V": 0.374, "largest_force_left_eV_per_angstrom": 0.096, "dopants": {"Lu": {"effective_coordination_number": 5.25, "oxygen_bond_angstrom": 2.185, "share_of_its_oxygens_on_Si": 0.4, "share_of_its_oxygens_on_Hf": 0.67}, "V": {"effective_coordination_number": 3.95, "oxygen_bond_angstrom": 1.732, "share_of_its_oxygens_on_Si": 0.11, "share_of_its_oxygens_on_Hf": 0.56}}, "Si_O_Si_bridges": 41, "oxygens_on_one_Si": 14, "O_O_bonds": 0}, "structure_from_the_learned_potentials": {"cell_angstrom": [10.5, 10.5, 29.0], "elements": "O O O Si O Si Si Si Si O O O Si O O Si O O Si O Si O O Si O Si O Si O Si O O O O O Si O O Si O Si O O O O O O Si O O O O O O O Si O Si Si Si Si O Si O O O O O Si O O O O Hf O Hf Hf O O O O O O O O O Hf Hf O O O Hf O Hf O O O O Hf O Hf O O O Hf O Hf Hf O O O O Hf Hf Hf O Hf Hf O Hf O O O Hf Hf Hf O O O Hf O Hf O O O O O O O O Hf O O O Lu O O O O Lu O O Lu V Lu O O O O O Lu V O Lu O O", "tags": "1010011110010111110000110000100011111101010100100001000111101011010101002212212212222111212111222221221121112122122111121111221212211121211112221111111111111111111111", "positions_angstrom": [[2.475, 5.2, 10.246], [8.64, 5.703, 7.396], [2.226, 9.784, 8.957], [5.654, 4.928, 6.586], [6.681, 10.021, 8.696], [5.349, 0.305, 8.415], [4.21, 0.438, 15.757], [2.232, 5.717, 11.768], [1.452, 4.734, 9.084], [6.353, 4.644, 8.033], [8.553, 8.902, 7.278], [9.052, 3.177, 17.874], [1.719, 0.686, 8.377], [9.001, 2.043, 10.259], [0.81, 6.532, 11.833], [9.983, 0.781, 10.358], [4.439, 9.696, 7.609], [10.221, 0.57, 12.006], [2.967, 1.622, 5.808], [2.766, 3.223, 5.497], [8.082, 9.222, 8.775], [2.188, 3.916, 7.866], [7.762, 7.816, 9.476], [9.802, 10.083, 13.25], [8.873, 7.211, 5.249], [7.969, 4.474, 8.243], [9.904, 9.843, 5.237], [2.728, 4.519, 6.451], [0.287, 8.82, 12.834], [0.227, 0.651, 5.778], [0.451, 7.987, 6.619], [4.494, 1.259, 5.315], [9.638, 3.803, 12.122], [9.237, 10.019, 9.652], [2.061, 4.432, 12.756], [3.435, 8.804, 8.541], [0.948, 1.201, 9.741], [6.45, 6.28, 11.186], [8.563, 2.838, 5.855], [3.855, 9.846, 12.139], [8.208, 5.837, 5.825], [4.804, 0.42, 9.958], [2.876, 1.287, 7.402], [6.293, 8.914, 11.382], [8.455, 3.114, 7.469], [5.592, 3.574, 5.721], [7.337, 2.417, 15.719], [9.53, 8.482, 6.065], [0.432, 0.506, 7.394], [6.58, 5.996, 5.778], [1.726, 0.815, 5.116], [3.582, 6.462, 12.244], [4.114, 5.325, 6.712], [0.811, 6.047, 8.405], [7.326, 1.817, 5.44], [7.281, 7.636, 11.01], [9.461, 1.356, 19.847], [4.82, 9.526, 10.917], [10.34, 0.656, 16.162], [1.43, 6.865, 7.153], [9.437, 3.583, 10.564], [1.761, 5.754, 6.002], [10.115, 7.319, 12.592], [0.307, 3.849, 9.736], [8.563, 4.352, 5.17], [10.231, 2.244, 15.655], [5.712, 1.647, 7.554], [4.214, 8.373, 9.892], [5.797, 2.002, 5.983], [8.717, 7.553, 11.808], [2.737, 7.598, 7.783], [9.898, 2.016, 5.474], [8.086, 3.03, 22.071], [9.56, 10.029, 23.455], [6.574, 9.919, 18.076], [9.561, 3.029, 23.455], [1.722, 8.279, 22.352], [9.034, 6.663, 18.554], [0.355, 4.777, 23.823], [2.835, 6.529, 22.068], [1.377, 6.191, 18.116], [5.556, 6.531, 21.874], [8.414, 1.28, 23.884], [3.163, 4.779, 23.882], [8.084, 6.532, 22.072], [4.195, 0.306, 17.375], [5.229, 2.973, 19.801], [5.31, 5.552, 12.589], [0.355, 8.28, 23.826], [6.714, 8.271, 20.212], [5.555, 10.029, 21.874], [7.664, 8.173, 18.322], [0.756, 0.345, 17.486], [0.24, 6.447, 19.671], [0.309, 3.028, 21.867], [5.604, 1.278, 23.831], [2.838, 3.029, 22.067], [8.415, 8.281, 23.884], [4.309, 3.028, 23.458], [2.817, 10.422, 15.181], [6.973, 1.28, 22.359], [3.162, 1.28, 23.881], [3.981, 3.101, 18.063], [5.447, 10.238, 15.06], [6.974, 4.78, 22.358], [6.626, 1.258, 20.211], [5.183, 6.685, 19.869], [0.203, 10.135, 19.733], [0.306, 10.028, 21.868], [6.423, 6.455, 18.329], [0.307, 6.53, 21.869], [8.416, 4.782, 23.883], [7.861, 4.881, 18.689], [6.971, 8.28, 22.361], [1.724, 4.777, 22.352], [4.331, 2.125, 15.333], [3.486, 3.123, 13.679], [5.25, 10.047, 19.668], [1.035, 8.313, 20.123], [4.306, 10.028, 23.458], [2.449, 6.927, 14.946], [7.794, 7.901, 16.231], [4.146, 4.921, 19.853], [8.154, 6.235, 15.11], [1.723, 1.279, 22.351], [9.56, 6.53, 23.455], [9.45, 4.678, 19.952], [5.604, 4.778, 23.828], [4.127, 1.217, 19.884], [4.307, 6.528, 23.458], [5.559, 3.028, 21.873], [0.07, 3.017, 19.762], [8.281, 9.872, 13.538], [9.251, 4.394, 14.9], [3.162, 8.279, 23.88], [4.175, 8.353, 19.602], [0.355, 1.28, 23.823], [1.473, 1.242, 20.163], [6.666, 6.166, 13.956], [1.352, 3.15, 18.232], [2.619, 4.699, 18.514], [2.834, 10.029, 22.068], [8.083, 10.03, 22.071], [5.603, 8.279, 23.833], [2.646, 1.392, 18.274], [7.538, 4.84, 16.575], [4.854, 3.635, 12.369], [3.865, 5.489, 17.021], [9.065, 9.42, 18.975], [2.216, 10.247, 13.269], [2.0, 1.871, 13.281], [1.473, 4.777, 20.272], [7.352, 9.818, 15.374], [8.708, 3.263, 16.106], [7.894, 1.156, 18.477], [2.014, 4.13, 15.263], [0.122, 0.001, 14.647], [9.738, 6.764, 14.045], [8.814, 0.313, 16.588], [6.545, 3.098, 18.283], [0.392, 3.413, 13.724], [3.019, 5.534, 15.466], [8.31, 4.483, 9.806], [5.401, 3.681, 16.493], [4.432, 4.859, 14.577], [6.675, 4.731, 20.288]]}, "structure_after_r2SCAN": {"cell_angstrom": [10.5, 10.5, 29.0], "elements": "O O O Si O Si Si Si Si O O O Si O O Si O O Si O Si O O Si O Si O Si O Si O O O O O Si O O Si O Si O O O O O O Si O O O O O O O Si O Si Si Si Si O Si O O O O O Si O O O O Hf O Hf Hf O O O O O O O O O Hf Hf O O O Hf O Hf O O O O Hf O Hf O O O Hf O Hf Hf O O O O Hf Hf Hf O Hf Hf O Hf O O O Hf Hf Hf O O O Hf O Hf O O O O O O O O Hf O O O Lu O O O O Lu O O Lu V Lu O O O O O Lu V O Lu O O", "tags": "1010011110010111110000110000100011111101010100100001000111101011010101002212212212222111212111222221221121112122122111121111221212211121211112221111111111111111111111", "positions_angstrom": [[2.462, 5.175, 10.245], [8.64, 5.703, 7.396], [2.22, 9.784, 8.958], [5.654, 4.928, 6.586], [6.681, 10.021, 8.696], [5.35, 0.308, 8.421], [4.065, 0.433, 15.737], [2.19, 5.693, 11.757], [1.443, 4.727, 9.074], [6.353, 4.644, 8.033], [8.553, 8.902, 7.278], [8.786, 3.088, 17.785], [1.719, 0.686, 8.377], [8.988, 2.05, 10.232], [0.766, 6.495, 11.818], [9.973, 0.792, 10.327], [4.439, 9.697, 7.62], [10.199, 0.578, 11.977], [2.967, 1.622, 5.808], [2.766, 3.223, 5.497], [8.082, 9.222, 8.775], [2.188, 3.916, 7.866], [7.743, 7.811, 9.454], [9.714, 10.055, 13.157], [8.873, 7.211, 5.249], [7.969, 4.474, 8.243], [9.904, 9.843, 5.237], [2.728, 4.519, 6.451], [0.199, 8.793, 12.743], [0.227, 0.651, 5.778], [0.451, 7.987, 6.619], [4.494, 1.259, 5.315], [9.612, 3.817, 12.104], [9.237, 10.011, 9.654], [2.022, 4.403, 12.745], [3.43, 8.804, 8.539], [0.948, 1.21, 9.738], [6.369, 6.261, 11.104], [8.563, 2.838, 5.855], [3.832, 9.839, 12.151], [8.208, 5.837, 5.825], [4.802, 0.414, 9.967], [2.876, 1.287, 7.402], [6.264, 8.893, 11.378], [8.455, 3.114, 7.469], [5.592, 3.574, 5.721], [7.148, 2.423, 15.568], [9.53, 8.482, 6.065], [0.432, 0.506, 7.394], [6.58, 5.996, 5.778], [1.726, 0.815, 5.116], [3.542, 6.437, 12.232], [4.114, 5.325, 6.712], [0.811, 6.047, 8.405], [7.326, 1.817, 5.44], [7.228, 7.605, 10.969], [9.119, 1.288, 19.72], [4.796, 9.52, 10.92], [10.103, 0.587, 16.066], [1.43, 6.865, 7.153], [9.428, 3.587, 10.546], [1.761, 5.754, 6.002], [10.053, 7.273, 12.56], [0.296, 3.839, 9.72], [8.563, 4.352, 5.17], [10.044, 2.176, 15.591], [5.712, 1.647, 7.554], [4.188, 8.371, 9.9], [5.797, 2.002, 5.983], [8.652, 7.468, 11.778], [2.737, 7.598, 7.783], [9.898, 2.016, 5.474], [7.654, 2.977, 21.927], [9.128, 9.976, 23.312], [6.29, 9.844, 17.921], [9.129, 2.976, 23.312], [1.29, 8.226, 22.208], [8.699, 6.605, 18.473], [-0.076, 4.724, 23.679], [2.403, 6.476, 21.924], [1.013, 6.136, 17.957], [5.124, 6.478, 21.73], [7.982, 1.227, 23.74], [2.731, 4.726, 23.738], [7.652, 6.479, 21.928], [4.004, 0.29, 17.365], [4.874, 2.927, 19.654], [5.265, 5.495, 12.509], [-0.077, 8.226, 23.682], [6.329, 8.21, 20.067], [5.123, 9.976, 21.731], [7.331, 8.104, 18.206], [0.48, 0.248, 17.404], [-0.097, 6.389, 19.535], [-0.123, 2.975, 21.724], [5.172, 1.225, 23.687], [2.406, 2.976, 21.923], [7.983, 8.228, 23.74], [3.877, 2.975, 23.314], [2.661, 10.428, 15.18], [6.541, 1.227, 22.216], [2.73, 1.227, 23.737], [3.673, 3.07, 17.902], [5.291, 10.229, 15.034], [6.542, 4.727, 22.214], [6.25, 1.196, 20.045], [4.819, 6.637, 19.698], [-0.136, 10.071, 19.595], [-0.126, 9.975, 21.725], [6.1, 6.374, 18.185], [-0.125, 6.476, 21.725], [7.984, 4.728, 23.739], [7.539, 4.824, 18.598], [6.539, 8.227, 22.217], [1.293, 4.724, 22.208], [4.204, 2.097, 15.285], [3.445, 3.081, 13.573], [4.882, 10.019, 19.445], [0.691, 8.248, 20.012], [3.874, 9.975, 23.315], [2.285, 6.938, 14.822], [7.603, 7.831, 16.136], [3.764, 4.884, 19.698], [8.076, 6.184, 15.049], [1.291, 1.226, 22.208], [9.128, 6.476, 23.311], [9.098, 4.613, 19.854], [5.172, 4.725, 23.684], [3.752, 1.193, 19.781], [3.875, 6.474, 23.314], [5.127, 2.975, 21.73], [-0.277, 2.955, 19.61], [8.185, 9.852, 13.39], [9.16, 4.359, 14.859], [2.73, 8.226, 23.736], [3.826, 8.31, 19.399], [-0.077, 1.227, 23.679], [1.112, 1.203, 20.026], [6.614, 6.101, 13.87], [1.031, 3.086, 18.086], [2.267, 4.658, 18.328], [2.402, 9.976, 21.924], [7.652, 9.977, 21.928], [5.171, 8.226, 23.689], [2.321, 1.351, 18.156], [7.358, 4.798, 16.471], [4.825, 3.575, 12.291], [3.611, 5.524, 16.929], [8.73, 9.364, 18.851], [2.13, 10.205, 13.231], [1.943, 1.833, 13.241], [1.116, 4.709, 20.11], [7.195, 9.698, 15.199], [8.513, 3.229, 16.017], [7.573, 1.086, 18.337], [1.838, 4.143, 15.258], [-0.018, -0.072, 14.588], [9.68, 6.766, 14.032], [8.563, 0.256, 16.438], [6.256, 3.058, 18.171], [0.33, 3.356, 13.715], [2.859, 5.544, 15.34], [8.305, 4.498, 9.805], [5.171, 3.714, 16.403], [4.312, 4.825, 14.504], [6.285, 4.686, 20.152]]}, "run_times": ["melt and quench of 2 cells with the learned potential PET-MAD, 64 runs (166 atoms): 2,154 to 5,784 s each on 4 vCPUs (AMD EPYC, Intel Xeon).", "r²SCAN relaxation, 128 runs (166 atoms): 105 to 1,331 s each on 16 vCPUs (AMD EPYC, Intel Xeon).", "HSE06 single point, 4 runs (166 atoms): 448 to 877 s each on 16 vCPUs (AMD EPYC, Intel Xeon)."]}